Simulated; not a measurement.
{"formula": "CeIr2Zn20", "space_group": "Fd-3m", "property": "a calculation that gave no result", "of": {"calculation": "magnetocrystalline anisotropy", "settings": {"functional": "r2SCAN", "self-consistent": false}}, "method": {"name": "magnetocrystalline anisotropy, for the crystal as relaxed in r²SCAN", "program": "dft"}, "notes": ["The remaining notes are on the crystal's structure and ground state.", "r²SCAN leaves the 4f electron of trivalent Ce at the Fermi level, which can make an insulator a metal. A partly filled 4f shell has several states in r²SCAN, and a calculation can end in one that is up to 0.1 eV per atom above the lowest.", "r²SCAN can give a metal moments that are too large, or that the real one lacks, and can choose the wrong order."], "caution": "The crystal's structure or ground state is in some doubt; see the notes after the results.", "structure": {"origin_choice": 2, "cell": {"a": 14.134}, "sites": [["Ce", "8a", 0.125, 0.125, 0.125], ["Ir", "16d", 0.5, 0.5, 0.5], ["Zn", "16c", 0, 0, 0], ["Zn", "48f", 0.4864, 0.125, 0.125], ["Zn", "96g", 0.0596, 0.0596, 0.3242]], "relaxed_in": "r²SCAN", "starting_structure": "a calculated one from the Materials Project"}, "ground_state": {"method": "r²SCAN", "program": "dft", "energy_above_hull_meV_per_atom": 9, "magnetic_order": "ferromagnetic", "kind_of_order_is_decided_in_this_method": false}, "notes_on_the_results": {"notes": ["No orbital moments are given, since the spins' response to spin–orbit coupling could not be solved. By its cubic symmetry the crystal has no anisotropy of second order.", "The remaining notes are on the crystal's structure and ground state.", "The magnetic order is undecided, since the lowest states are too close to rank with confidence.", "Spin–orbit coupling takes the ground state's density of states at the Fermi level from 0.34 to 0.41 per eV per atom.", "Spin–orbit coupling takes the ground state's largest spin moment from 0.69 to 0.29 μB."]}, "run_times": {"this_calculation": ["r²SCAN single point with force-theorem magnetic anisotropy, stopped by an error (46 atoms, 4×4×4 k-mesh, spin-polarised): 1.8 min on 16 vCPUs (AMD EPYC)."]}}